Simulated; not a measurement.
{"formula": "VO(AsO4)", "space_group": "Pnma", "property": "electronic permittivity and Born charges", "method": {"name": "HSE06 perturbation theory, with the ions held, on the structure from r²SCAN", "program": "dft", "known_error": "In our tests of HSE06 on 19 crystals without moments, the electronic permittivity was typically 2% from the measured one, and at worst 35% too low."}, "notes": ["The indices and the reflectance, at normal incidence, hold well below the gap and above the vibrations, and the polarisability is by Clausius and Mossotti's relation. A single permittivity is a mean over directions, and the single index and the reflectance follow from the mean electronic permittivity. The principal indices are listed lowest first, and the birefringence is their spread.", "Tensors have x along a and y in the plane of a and b, and a Born tensor is that of the atom at its site's listed position, with a row for each direction of the field. An element's sites are numbered in the structure's order.", "The remaining notes are on the crystal's structure and ground state.", "In our tests on thirteen oxides of pentavalent V, the gap in r²SCAN was from 13% narrower than the measured one to 30% wider, and more often wider."], "caution": "Some of these results are doubtful; see the notes after them.", "structure": {"cell": {"a": 7.812, "b": 6.337, "c": 7.328}, "sites": [["V", "4c", 0.1714, 0.25, 0.2364], ["As", "4c", 0.3805, 0.25, 0.6184], ["O", "4c", 0.0632, 0.25, 0.0027], ["O", "4c", 0.2016, 0.25, 0.4871], ["O", "4c", 0.3627, 0.25, 0.1696], ["O", "8d", 0.1207, 0.5401, 0.2572]], "relaxed_in": "r²SCAN", "starting_structure": "a calculated one from the Materials Cloud three-dimensional crystals database, as copied in the data set Massive Atomic Diversity"}, "values": {"electronic_permittivity": 3.76, "refractive_index": 1.94, "principal_refractive_indices": [1.877, 1.926, 2.016], "birefringence": 0.139, "reflectance_below_the_gap": 0.102, "electronic_polarisability_Å3_per_formula_unit": 10.4, "electronic_permittivity_tensor": [[3.52, 0, 0], [0, 4.06, 0], [0, 0, 3.71]], "born_charges_e": [{"site": "V", "mean": 5.08, "tensor": [[4.33, 0, 1.92], [0, 6.06, 0], [0.95, 0, 4.84]]}, {"site": "As", "mean": 4.68, "tensor": [[4.15, 0, -0.22], [0, 5.38, 0], [0.79, 0, 4.5]]}, {"site": "O1", "mean": -2.07, "tensor": [[-2.44, 0, -1.71], [0, -1.34, 0], [-1.09, 0, -2.45]]}, {"site": "O2", "mean": -2.18, "tensor": [[-1.59, 0, -1.5], [0, -1.23, 0], [-1.33, 0, -3.72]]}, {"site": "O3", "mean": -1.11, "tensor": [[-2.42, 0, 0.23], [0, -0.46, 0], [-0.07, 0, -0.46]]}, {"site": "O4", "mean": -2.19, "tensor": [[-1.02, 0.28, -0.25], [0.42, -4.21, 0.56], [-0.04, 0.95, -1.35]]}]}, "ground_state": {"method": "r²SCAN", "program": "dft", "energy_above_hull_meV_per_atom": 0, "magnetic_order": "none"}, "notes_on_the_results": {"notes": ["The structure's stability wasn't tested in HSE06. In r²SCAN a vibration at Γ is imaginary, at 40i cm⁻¹."]}, "run_times": {"this_property": ["HSE06 single point (28 atoms, 3×3×3 k-mesh): 29 s on 16 vCPUs (AMD EPYC).", "HSE06 DFPT permittivity and Born charges with their ground state (28 atoms, 3×3×3 k-mesh): 12 min on 32 vCPUs (AMD EPYC).", "Together these used 6.6 vCPU-hours."]}}